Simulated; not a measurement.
{"formula": "LaYFe10", "space_group": "Pmmm", "property": "magnetocrystalline anisotropy and orbital moments", "method": {"name": "r²SCAN with spin–orbit coupling, in the projected form, by second variation, summed by tetrahedra, without the spins' canting", "program": "dft", "known_error": "On 20 ferromagnetic metals in our tests, given their measured structures and orders, it had the measured easy direction for 16 and the anisotropy constant within a factor of two for 10, but another order can reverse its sign. r²SCAN has no unique form for spins that can tilt. On 60 random magnets with small cells, in the DFT code but with smearing, older PAW data and coarser k-meshes, the spin–orbit part in its multicollinear form, which we trust less, differed from the projected form's by a median of 21%, and had the other sign for 6."}, "notes": ["The anisotropy is for 0 K, and includes the dipolar energy. We haven't tested the orbital moments against measurements.", "An element's sites are numbered as they come in the structure.", "The remaining notes are on the crystal's structure and ground state.", "r²SCAN puts the magnetic metals Cr, Fe and Co too low in energy beside many of their compounds, so one that has been made can seem unstable, most of all where that element is among its competing phases.", "r²SCAN can give a metal moments that are too large, or that the real one lacks, and can choose the wrong order."], "caution": "Some of these results are doubtful; see the notes after them.", "structure": {"cell": {"a": 3.928, "b": 5.221, "c": 9.043}, "sites": [["La", "1a", 0, 0, 0], ["Y", "1g", 0, 0.5, 0.5], ["Fe", "1d", 0.5, 0, 0.5], ["Fe", "1f", 0.5, 0.5, 0], ["Fe", "2q", 0, 0, 0.3372], ["Fe", "2r", 0, 0.5, 0.171], ["Fe", "4v", 0.5, 0.2547, 0.2584]], "relaxed_in": "r²SCAN", "starting_structure": "a guess, made by putting other elements into a known structure and scaling its cell"}, "values": {"anisotropy_constant_MJ_per_m3": 0.034, "anisotropy_energy_meV_per_magnetic_atom": 0.004, "hard_axis": "a", "direction_is_clear_of_the_k_point_error": false, "spin_magnetisation_T": 1.55, "orbital_moments_μB": {"spins along c": {"La": -0.018, "Y": -0.007, "Fe1": 0.042, "Fe2": 0.048, "Fe3": 0.044, "Fe4": 0.042, "Fe5": 0.047}, "spins along b": {"La": -0.018, "Y": -0.008, "Fe1": 0.046, "Fe2": 0.049, "Fe3": 0.045, "Fe4": 0.04, "Fe5": 0.045}}}, "ground_state": {"method": "r²SCAN", "program": "dft", "energy_above_hull_meV_per_atom": 74, "magnetic_order": "ferromagnetic"}, "notes_on_the_results": {"notes": ["Spin–orbit coupling is added to the collinear state by second variation. In r²SCAN the spin moments within atomic spheres are La −0.37, Y −0.37, Fe1 2.74, Fe2 2.86, Fe3 2.72, Fe4 2.75, Fe5 2.82 μB. The magnetic atoms are taken to be those of Fe1, Fe2, Fe3, Fe4 and Fe5.", "The easiest direction comes out as c. Spins along b cost 0.0040 meV per magnetic atom more, and along a, the hardest, 0.1609. The barrier between the first two is K = 0.034 MJ/m³, to within about 0.023 from the k-points and how they are summed. K is too near its error, so which direction is easier isn't settled.", "In meV per magnetic atom, the energy along b less that along c is made of +0.0065 from spin–orbit coupling in second variation with smearing, −0.0018 from removing the smearing and −0.0007 from the dipolar fields between the atoms (without a sample's shape). Half the change in each element's spin–orbit energy is La +0.0028, Y −0.0005, Fe +0.0045. That splits what two elements cause together equally between them, and would add up to the first part if second order were exact.", "Orbital moments are means over a site's atoms, projected on orthogonalised (Löwdin) atomic orbitals, in second variation, and positive where parallel to the atom's spin.", "The anisotropy field 2|K|/M would be 0.056 T and the hardness 0.13, but no field, magnetic hardness or energy product is given as a value, since K's sign isn't settled.", "The dipolar part is summed over the spin density of the run without spin–orbit coupling. It leaves out each atom's field on itself, taking an atom to be all the points that lie nearest to it.", "In its projected form, r²SCAN sees the spin density only along the direction that is being tested, so a tilt of the spins away from that direction has no exchange field. Symmetry lets the spins cant when they lie along some of these directions. The projected form leaves out the energy of that canting, which can exceed the whole anisotropy, and reverse its sign.", "The finest k-mesh has 1,536 points. The directions' energies are summed on it by tetrahedra, which have no smearing but converge more slowly with the k-mesh. The density, the spin and orbital moments and the elements' shares have a Gaussian smearing of 0.1 eV. The PAW data and the cutoff, of 561 eV, are the defaults of the DFT code."]}, "run_times": {"this_property": ["r²SCAN single point (12 atoms, 192 k-points, spin-polarised): 20 s on 8 vCPUs (Intel Xeon).", "NumPy and SciPy, dipolar sum over the spin density: 4 s on 8 vCPUs (Intel Xeon).", "r²SCAN single point with force-theorem magnetic anisotropy, continued from the converged state (12 atoms, 192 k-points, 1,536-point k-mesh for the non-self-consistent bands, spin-polarised): 3.2 min on 8 vCPUs (Intel Xeon).", "Together these used 29 vCPU-minutes."]}}